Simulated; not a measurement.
{"formula": "Sc8C3NSe3", "space_group": "R-3m", "property": "orbital make-up of the electronic states", "method": {"name": "r²SCAN, with Löwdin's projections of the states", "program": "our DFT code", "known_error": "In our tests on 61 crystals, our DFT code and VASP agreed within 0.05 eV on a centre and 1 point on a share nine times in ten, but another choice of orbitals often changes a share by 10 to 60% of itself, and typically moves a centre by 0.1 eV, or by 0.3 for an early metal's d and 0.7 for a metal's p."}, "notes": ["Our DFT code projects the states on free atoms' orbitals, made orthogonal by Löwdin's method, and our own script averages over energy, so counts and shares are approximate.", "A shell's centre is the mean energy of the middle 80% of its filled states, over all its element's atoms, and its marks are the means around their 10% and 90% points. Its count includes its share of the bonds, so a formally empty shell has one too.", "What a shell has below the lowest energy that is counted, as in the 2s bands of N, O and F, is left out, so its count can be short.", "Energies are from the Fermi level, and states are counted down to −12 eV. A shell may have gaps between its marks, so its centre is a mean and needn't be a level. Weight in a distant band can pull a mark far out, and the centre too.", "Densities of states are of both spins, and are converged to about 5%, except beside narrow peaks and in dips. Those at the Fermi level are averaged over about 0.1 eV, so beside a steep edge they take in its tail.", "The rest of the states lies in shells that aren't named, such as most elements' outer s, or in no orbital, as between the atoms. Most metals' empty p shells aren't projected on, so their neighbours' counts and shares take in part of that weight.", "The d shell of Sc is wide enough to take in part of the neighbours' states, so its weight in the filled states and at the Fermi level can be too high.", "These states are calculated without spin–orbit coupling, which would split Se 4p."], "values": {"filled_shells": {"Sc 3d": {"electrons_per_atom": 1.7, "centre_eV": -2.79, "lower_mark_eV": -6.7, "upper_mark_eV": -0.4}, "C 2p": {"electrons_per_atom": 3.5, "centre_eV": -2.37, "lower_mark_eV": -3.7, "upper_mark_eV": -1.7}, "N 2p": {"electrons_per_atom": 4.3, "centre_eV": -3.8, "lower_mark_eV": -4.9, "upper_mark_eV": -2.9}, "Se 4p": {"electrons_per_atom": 4.7, "centre_eV": -4.29, "lower_mark_eV": -5.7, "upper_mark_eV": -2.3}}, "states_at_the_fermi_level_per_eV_per_atom": 0.34, "mean_states_per_eV_per_atom_in_ranges_from_the_fermi_level": {"−1.5 to 0 eV": 0.17, "−0.3 to 0 eV": 0.42, "0 to 0.3 eV": 0.35, "0 to 1.5 eV": 0.38}, "shares_at_the_fermi_level_percent": {"Sc 3d": 83, "Se 4p": 3, "C 2p": 3, "N 2p": 1, "the rest": 10}, "states_at_the_fermi_level_per_eV_per_atom_of_its_element": {"Sc 3d": 0.53, "C 2p": 0.052, "N 2p": 0.027, "Se 4p": 0.057}}, "structure": {"cell": {"a": 6.886, "c": 18.237}, "sites": [["Sc", "6c", 0, 0, 0.2323], ["Sc", "18h", 0.1655, 0.8345, 0.1008], ["C", "9d", 0.5, 0, 0.5], ["N", "3b", 0, 0, 0.5], ["Se", "9e", 0.5, 0, 0]], "relaxed_in": "r²SCAN", "starting_structure": "a calculated one from the Alexandria database"}, "ground_state": {"method": "r²SCAN", "program": "our DFT code", "energy_above_hull_meV_per_atom": 34, "magnetic_order": "none"}, "notes_on_the_results": {"notes": ["Within 1.5 eV of the Fermi level the density of states, per eV and atom and averaged over about 0.1 eV, is highest (0.63) at the upper end of that range. Within 1.5 eV of the Fermi level it is lowest (0.018) at −0.90 eV."]}, "run_times": {"this_property": ["Our DFT code, r²SCAN single point with density of states (15 atoms, 6×6×6 k-mesh, 12×12×12 k-mesh for the density of states): 40 s on 16 vCPUs (Intel Xeon)."]}}